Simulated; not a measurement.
{"formula": "Th2PuN5", "space_group": "C2/c", "property": "magnetic ground state among collinear orders", "method": {"name": "r²SCAN", "program": "dft", "known_error": "On compounds of Ce, Yb and the actinides in our tests, it told rightly whether a magnet has a net moment or is an antiferromagnet in 29 of 41, and gave moments to 30 of 43 that have no magnetic order."}, "notes": ["The moments are spins alone, and a site's is that within a sphere whose radius is about 0.4 of its atom's shortest bond.", "A label such as N1 counts that element's sites, in the structure's order.", "The values with spin–orbit coupling rest on a further run, with no atom moved and the spins started along c. All the others leave it out. A small change in an actinide's spin doesn't show that the coupling matters little.", "A partly filled 5f shell has several states in r²SCAN, and a calculation can end in one that is up to 0.1 eV per atom above the lowest, with another gap and another ranking of the magnetic orders.", "The moments on plutonium are the spins alone, without the orbital moment, which opposes the spin and is usually as large or larger. The real moments on plutonium, and their order, may be quite different, or they may vanish.", "r²SCAN puts the filled 5f levels of plutonium too high and the empty ones too low, so the real gap may be much wider than r²SCAN's.", "With spin–orbit coupling a gap in r²SCAN is usually too narrow, so it needn't be nearer the real one than the gap without."], "caution": "Some of these results are doubtful; see the notes after them.", "values": {"magnetic_order": "antiferromagnetic", "kind_of_order_is_decided_in_this_method": true, "net_moment_μB_per_formula_unit": 0.0, "site_moments_μB": {"Pu": [1.19, -1.19], "N1": [0.13, -0.13], "N2": [0.07, -0.07], "N3": [0.06, -0.06]}, "with_spin_orbit": {"sizes_of_spin_moments_μB": {"Pu": 1.05}}, "without_it_on_the_same_k_points": {"sizes_of_spin_moments_μB": {"Pu": 1.19}}, "list_of_orders": [{"order": "the ground state's order (spins opposed in none of the Pu–Pu pairs at 3.96 Å, none at 5.64 Å, all at 6.46 Å and all at 6.50 Å)", "energy_meV_per_magnetic_atom": -1.5}, {"order": "spins opposed in none of the Pu–Pu pairs at 3.96 Å, all at 5.64 Å, half at 6.46 Å and half at 6.50 Å", "energy_meV_per_magnetic_atom": -1.2}, {"order": "parallel spins", "energy_meV_per_magnetic_atom": 0}, {"order": "spins opposed in half of the Pu–Pu pairs at 3.96 Å, none at 5.64 Å, half at 6.46 Å and all at 6.50 Å", "energy_meV_per_magnetic_atom": 3.0}, {"order": "spins opposed in all of the Pu–Pu pairs at 3.96 Å, all at 5.64 Å, half at 6.46 Å and half at 6.50 Å", "energy_meV_per_magnetic_atom": 6.0}]}, "structure": {"cell": {"a": 11.72, "b": 5.636, "c": 7.929, "beta": 110.56}, "sites": [["Th", "8f", 0.1682, 0.4661, 0.3291], ["Pu", "4a", 0, 0, 0], ["N", "4e", 0, 0.1663, 0.25], ["N", "8f", 0.1289, 0.2269, 0.0276], ["N", "8f", 0.1559, 0.2522, 0.6012]], "relaxed_in": "r²SCAN", "starting_structure": "a calculated one from the Alexandria database"}, "ground_state": {"method": "r²SCAN", "program": "dft", "energy_above_hull_meV_per_atom": 60}, "notes_on_the_results": {"notes": ["By their coarse meshes of k-points, the list's energies can be several meV off.", "Spins are parallel out to 5.64 Å, and opposed in all of the Pu–Pu pairs at 6.46 Å and in all at 6.50 Å. The spins form alternating (100) layers, 5.5 Å apart.", "This is the lowest state found from ten collinear starts. The list's distances and energies, per Pu, are from rougher runs with fewer k-points, on the structure relaxed from parallel spins. With the full k-points, and relaxed only where that promised a gain, this state lies 1.5 meV per Pu below parallel spins. Relaxing this order promised next to no gain, so its structure is the one to which the parallel start relaxed. The list leaves out further states, from +3.5 up."]}}